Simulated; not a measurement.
{"formula": "C10H6Br2", "space_group": "Pnma", "property": "effective masses", "method": {"name": "r²SCAN+rVV10 without spin–orbit coupling or phonons, as the bare bands' conductivity masses, averaged over each edge's carriers at 300 K", "program": "The DFT code and BoltzTraP2 26.3.1"}, "notes": ["A carrier's mass is the harmonic mean over directions.", "The distance to the next band is the least at one k-point, among the states within 0.1 eV of the edge.", "A density-of-states mass gives the effective density of states at 300 K, and can lie under the conductivity mass where a band isn't parabolic."], "caution": "Some of these results are doubtful; see the notes after them.", "structure": {"cell": {"a": 8.208, "b": 15.071, "c": 7.132}, "sites": [["C", "4c", 0.0297, 0.25, 0.183], ["C", "4c", 0.2857, 0.25, 0.8513], ["C", "8d", 0.0722, 0.1753, 0.2882], ["C", "8d", 0.1411, 0.2005, 0.4603], ["C", "8d", 0.1947, 0.1443, 0.6008], ["C", "8d", 0.2411, 0.6661, 0.2752], ["H", "4c", 0.3344, 0.25, 0.9927], ["H", "4c", 0.475, 0.25, 0.4546], ["H", "8d", 0.1838, 0.0738, 0.5702], ["H", "8d", 0.2085, 0.6105, 0.3645], ["Br", "8d", 0.037, 0.0582, 0.2081]], "relaxed_in": "r²SCAN+rVV10", "starting_structure": "a measured one from the Crystallography Open Database"}, "values": {"electron_mass_mₑ": 2.9, "electron_masses_by_direction_mₑ": {"along c": 1.7, "along a": 2.5, "along b": 30}, "electron_density_of_states_mass_mₑ": 4.4, "effective_density_of_conduction_states_at_300_K_per_cm3": 2.3e+20, "conduction_bottom_at": "Γ", "distance_to_the_next_conduction_band_eV": 0.0, "hole_mass_mₑ": 5.5, "hole_masses_by_direction_mₑ": {"along b": 4.7, "along a": 4.9, "along c": 7.9}, "hole_density_of_states_mass_mₑ": 4.5, "effective_density_of_valence_states_at_300_K_per_cm3": 2.4e+20, "valence_top_at": "Γ", "distance_to_the_next_valence_band_eV": 0.0}, "ground_state": {"method": "r²SCAN+rVV10", "program": "dft", "energy_above_hull_meV_per_atom": 245, "magnetic_order": "none"}, "notes_on_the_results": {"notes": ["Two bands meet at the conduction bottom, to within 5 meV.", "The remaining notes are on the crystal's structure and ground state.", "In our tests on crystals of molecules, so narrow a gap in r²SCAN+rVV10 was typically 25 to 40% narrower than HSE06's, which may itself be too narrow."], "on_the_method": {"known_error": "We have no test on crystals of molecules or on bands as narrow as its holes', whose masses depend strongly on the functional, and whose real carriers often hop as small polarons."}}, "run_times": {"this_property": ["r²SCAN+rVV10 single point with band energies, 5 runs (72 atoms, 12 k-points): from 34 s (bands at 22 k-points) to 2.8 min (bands at 320 k-points) on 16 vCPUs, summing to 7.8 min.", "BoltzTraP2, band interpolation and Boltzmann transport (72 atoms, 8 bands, 297 irreducible k-points): 2 s on 4 vCPUs (AMD EPYC).", "Together these used 2.1 vCPU-hours."]}}